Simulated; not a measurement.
{"formula": "BaFe2Se3", "space_group": "Pm", "property": "effective masses", "method": {"name": "r²SCAN+rVV10 without spin–orbit coupling or phonons, as the bare bands' conductivity masses, averaged over each edge's carriers at 300 K", "program": "The DFT code and BoltzTraP2 26.3.1", "known_error": "We have no test on magnets or on bands as narrow as its electrons', whose masses depend strongly on the functional, and whose real carriers often hop as small polarons."}, "notes": ["A carrier's mass is the harmonic mean over directions.", "The distance to the next band is the least at one k-point, among the states within 0.1 eV of the edge.", "The moments are held in their order, which a real crystal may have lost at 300 K. Another order, even of nearly the same energy, can halve or double a heavy mass.", "The remaining notes are on the crystal's structure and ground state.", "r²SCAN's large moments can open a gap in a chalcogenide or pnictide of Fe, Co or Ni that is really a metal, as FeSe is, though a real gap may also be over twice as wide.", "r²SCAN+rVV10 can choose the wrong magnetic order, or give one to a crystal that really has none."], "caution": "Some of these results are doubtful; see the notes after them.", "structure": {"cell": {"a": 7.526, "b": 5.403, "c": 7.591, "beta": 106.54}, "sites": [["Ba", "1a", 0, 0, 0], ["Ba", "1b", 0.3607, 0.5, 0.6459], ["Fe", "2c", 0.5244, 0.234, 0.2003], ["Fe", "2c", 0.8362, 0.2366, 0.457], ["Se", "1a", 0.102, 0, 0.4536], ["Se", "1a", 0.4504, 0, 0.9199], ["Se", "1a", 0.5674, 0, 0.4957], ["Se", "1b", 0.2673, 0.5, 0.1927], ["Se", "1b", 0.7815, 0.5, 0.1848], ["Se", "1b", 0.912, 0.5, 0.7267]], "relaxed_in": "r²SCAN+rVV10", "starting_structure": "a calculated one from the Materials Project"}, "values": {"electron_mass_mₑ": 6.1, "electron_masses_by_direction_mₑ": {"at 2° from c": 3.6, "at 2° from the normal to the bc plane": 7.6, "along b": 12}, "electron_density_of_states_mass_mₑ": 6.1, "effective_density_of_conduction_states_at_300_K_per_cm3": 3.8e+20, "distance_to_the_next_conduction_band_of_its_spin_eV": 0.01, "hole_mass_mₑ": 1.3, "hole_masses_by_direction_mₑ": {"along a": 0.46, "along b": 22, "normal to the ab plane": 23}, "hole_density_of_states_mass_mₑ": 3.9, "effective_density_of_valence_states_at_300_K_per_cm3": 1.9e+20, "distance_to_the_next_valence_band_of_its_spin_eV": 0.1}, "ground_state": {"method": "r²SCAN+rVV10", "program": "dft", "energy_above_hull_meV_per_atom": 0, "magnetic_order": "antiferromagnetic"}, "notes_on_the_results": {"notes": ["The gap of these bands, 0.90 eV, is well under HSE06's, 1.97, but HSE06 can overstate the gaps of such compounds, so either may be the nearer.", "The magnetic cell is twice as large as the crystal's primitive cell. That folds the bands, so the next band can be the same one, brought from another wavevector.", "The remaining notes are on the crystal's structure and ground state.", "The crystal's relaxation began in space group Cmcm with 12 atoms in the primitive cell, and didn't keep that symmetry."]}, "run_times": {"this_property": ["r²SCAN+rVV10 single point with band energies, 7 runs (24 atoms, 64 k-points, spin-polarised): from 35 s (bands at 2 k-points) to 7.3 min (bands at 320 k-points) on 16 vCPUs (AMD EPYC), summing to 28 min.", "BoltzTraP2, band interpolation and Boltzmann transport (24 atoms, 20 bands, 592 irreducible k-points): 19 s on 4 vCPUs (AMD EPYC).", "Together these used 7.5 vCPU-hours."]}}